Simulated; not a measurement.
{"series": "Core levels of the products of the adsorption of the halogens on bare Si(100), with buckled dimers (p(2×2))", "what_changes": "the halogen", "about": "These values are gathered from the members' own records, and the series may have further members that aren't given here. A pair of members is compared in the methods that have both. The methods disagree on it if two put it in opposite orders, each by more than any stated margin, and it's otherwise too close to tell if one is within that margin. Signs are counted likewise. A percentage is null where the mean size is within the margin. Agreement between methods doesn't show that they're right.", "quantities": [{"quantity": "shift of the named atom's line from the free molecule's, in eV", "methods_and_checks": ["Plane-wave PAW DFT in VASP 6.6.1, as the difference of total energies with and without a core hole, corrected on a surface for the hole's periodic images. Each functional takes the same structure, which r²SCAN+rVV10 in our DFT code relaxed, mostly from a learned potential's proposal. Each element's binding energies are tied to one measured line, so the functionals' agreement on their size shows little, and it's their changes between members that test them. The runs have a frozen core, and on our test molecules r²SCAN's 2p shifts of Al, Si, P and S were on average 6 to 7% larger than all-electron PySCF's, by up to 0.6 eV, and some metals' were off by as large a share or more. A small shift whose initial- and final-state parts nearly cancel can be off by a larger one. A member with unlike atoms of an element gives the sort that its note names. Unless the quantity names an element, that atom can be of another element from one member to the next, as the one that binds comes first. Outside metals each face has its own zero, its vacuum level, so a change of binding energy between faces includes that of their potentials, and spectra wouldn't show it as it stands. Members can differ in their site and coverage, and their own records have the known errors."], "members": [{"member": "F2", "note": "1s of F, bonded to Si of the surface; counted from free F2's F bonded to F", "r²SCAN": -6.33, "HSE06": -6.44, "PBEsol": -6.49}, {"member": "Cl2", "note": "2p3/2 of Cl, bonded to Si of the surface; counted from free Cl2's Cl bonded to Cl", "r²SCAN": -3.95, "HSE06": -3.98, "PBEsol": -3.99}, {"member": "Br2", "note": "3d5/2 of Br, bonded to Si of the surface; counted from free Br2's Br bonded to Br; its sort is unchecked against measurements", "r²SCAN": -3.33, "HSE06": -3.36, "PBEsol": -3.37}], "agreement": {"margin": 0.1, "all methods": {"on_each_member's_sign": {"agree": 3, "disagree": 0}, "on_each_pair's_order": {"agree": 3, "disagree": 0}}, "HSE06 against r²SCAN": {"on_each_member's_sign": {"agree": 3, "disagree": 0}, "on_each_pair's_order": {"agree": 3, "disagree": 0}, "mean_difference": -0.0567, "mean_absolute_difference_as_percent_of_the_mean_size": 1.2, "mean_absolute_difference_in_changes_between_members_as_percent_of_their_mean_size": 2.7}, "PBEsol against r²SCAN": {"on_each_member's_sign": {"agree": 3, "disagree": 0}, "on_each_pair's_order": {"agree": 3, "disagree": 0}, "mean_difference": -0.08, "mean_absolute_difference_as_percent_of_the_mean_size": 1.8, "mean_absolute_difference_in_changes_between_members_as_percent_of_their_mean_size": 4.0}}}, {"quantity": "shift from the substrate's own line, of a surface atom that the species has changed, in eV", "methods_and_checks": ["Plane-wave PAW DFT in VASP 6.6.1, as the difference of total energies with and without a core hole, corrected on a surface for the hole's periodic images. Each functional takes the same structure, which r²SCAN+rVV10 in our DFT code relaxed, mostly from a learned potential's proposal. Each element's binding energies are tied to one measured line, so the functionals' agreement on their size shows little, and it's their changes between members that test them. The runs have a frozen core, and on our test molecules r²SCAN's 2p shifts of Al, Si, P and S were on average 6 to 7% larger than all-electron PySCF's, by up to 0.6 eV, and some metals' were off by as large a share or more. A small shift whose initial- and final-state parts nearly cancel can be off by a larger one. A member with unlike atoms of an element gives the sort that its note names. Unless the quantity names an element, that atom can be of another element from one member to the next, as the one that binds comes first. Outside metals each face has its own zero, its vacuum level, so a change of binding energy between faces includes that of their potentials, and spectra wouldn't show it as it stands. Members can differ in their site and coverage, and their own records have the known errors."], "members": [{"member": "F2", "note": "2p3/2 of surface Si bonded to 3 Si, and to F of the species", "r²SCAN": 1.01, "HSE06": 1.02, "PBEsol": 0.91}, {"member": "Cl2", "note": "2p3/2 of surface Si bonded to 3 Si, and to Cl of the species", "r²SCAN": 0.78, "HSE06": 0.79, "PBEsol": 0.71}, {"member": "Br2", "note": "2p3/2 of surface Si bonded to 3 Si, and to Br of the species; its sort is unchecked against measurements", "r²SCAN": 0.7, "HSE06": 0.72, "PBEsol": 0.64}], "agreement": {"margin": 0.1, "all methods": {"on_each_member's_sign": {"agree": 3, "disagree": 0}, "on_each_pair's_order": {"agree": 2, "disagree": 0, "too_close_to_tell": 1}}, "HSE06 against r²SCAN": {"on_each_member's_sign": {"agree": 3, "disagree": 0}, "on_each_pair's_order": {"agree": 2, "disagree": 0, "too_close_to_tell": 1}, "mean_difference": 0.0133, "mean_absolute_difference_as_percent_of_the_mean_size": 1.6, "mean_absolute_difference_in_changes_between_members_as_percent_of_their_mean_size": 3.2}, "PBEsol against r²SCAN": {"on_each_member's_sign": {"agree": 3, "disagree": 0}, "on_each_pair's_order": {"agree": 2, "disagree": 0, "too_close_to_tell": 1}, "mean_difference": -0.0767, "mean_absolute_difference_as_percent_of_the_mean_size": 9.2, "mean_absolute_difference_in_changes_between_members_as_percent_of_their_mean_size": 12.9}}}]}